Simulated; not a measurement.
{"formula": "Tl4Y3NpSe8", "space_group": "R-3m", "property": "magnetic ground state among collinear orders", "method": {"name": "r²SCAN+rVV10", "program": "dft", "known_error": "On compounds of Ce, Yb and the actinides in our tests, it told rightly whether a magnet has a net moment or is an antiferromagnet in 29 of 41, and gave moments to 30 of 43 that have no magnetic order."}, "notes": ["The moments are spins alone, and a site's is that within a sphere whose radius is about 0.4 of its atom's shortest bond.", "The values with spin–orbit coupling rest on a further run, with no atom moved and the spins started along c. All the others leave it out. A small change in an actinide's spin doesn't show that the coupling matters little.", "A partly filled 5f shell has several states in r²SCAN, and a calculation can end in one that is up to 0.1 eV per atom above the lowest, with another gap and another ranking of the magnetic orders.", "The moments on neptunium are the spins alone, without the orbital moment, which opposes the spin and is usually as large or larger. The real moments on neptunium, and their order, may be quite different, or they may vanish.", "r²SCAN puts the filled 5f levels of neptunium too high and the empty ones too low, so the real gap may be much wider than r²SCAN's.", "With spin–orbit coupling a gap in r²SCAN+rVV10 is usually too narrow, so it needn't be nearer the real one than the gap without."], "caution": "Some of these results are doubtful; see the notes after them.", "values": {"magnetic_order": "ferromagnetic", "kind_of_order_is_decided_in_this_method": false, "net_moment_μB_per_formula_unit": 4.0, "magnetisation_T": 0.1, "site_moments_μB": {"Np": 3.69}, "with_spin_orbit": {"sizes_of_spin_moments_μB": {"Np": 3.54}, "net_spin_moment_μB_per_formula_unit": 3.88}, "without_it_on_the_same_k_points": {"sizes_of_spin_moments_μB": {"Np": 3.69}, "net_spin_moment_μB_per_formula_unit": 4.0}, "list_of_orders": null}, "structure": {"cell": {"a": 8.348, "c": 23.018}, "sites": [["Tl", "3a", 0, 0, 0], ["Tl", "9e", 0.5, 0, 0], ["Y", "9d", 0.5, 0, 0.5], ["Np", "3b", 0, 0, 0.5], ["Se", "6c", 0, 0, 0.2353], ["Se", "18h", 0.1638, 0.8362, 0.0975]], "relaxed_in": "r²SCAN+rVV10", "starting_structure": "a calculated one from the Alexandria database"}, "ground_state": {"method": "r²SCAN+rVV10", "program": "dft", "energy_above_hull_meV_per_atom": 2}, "notes_on_the_results": {"notes": ["The magnetic order is undecided, since the lowest states are too close to rank with confidence. One of them has opposed spins and no net moment, and the values are for another.", "No state is clearly lower than this one, of those found from four collinear starts. With the two compared states relaxed and with the full k-points, the best other state lies 0.2 meV per Np lower. That is so slight that parallel spins are shown by convention.", "The rougher runs and the final ones disagree by far more than their k-points explain, so they probably reached different fillings of the orbitals. So the differences from parallel spins in rougher runs aren't couplings of the spins, and the order is in doubt.", "A run with spin–orbit coupling can settle in several states, so it was started both afresh and from the saved density of a run without the coupling. The start from the density gives the values with the coupling, since it ended 73 meV per Np atom below the fresh start, which had a gap of 0.77 eV. These starts can't rule out a still lower state. Each run that read the density was on the DFT code, and its time includes a repeat of the run that saved it."]}}